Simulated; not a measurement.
{"material": "amorphous Nb₄₇Bi₂₄La₁₅Zn₁₄ oxide", "nominal_atomic_percent": {"Bi": 8.28, "La": 5.17, "Nb": 16.21, "O": 65.52, "Zn": 4.83}, "how_its_cells_were_made": "The learned potential PET-MAD-S 1.6 cooled 6 melts of about 101 atoms (starting temperature 3400 to 4100 K) at 74 to 91 K/ps, with its pressure corrected to DFT's, to 45% of their starting temperature, and then to 300 K in a few ps. VASP, in r²SCAN+rVV10 without spin, then relaxed each glass's atoms and volume at 0 K. Springs kept the hot anions from pairing. So fast a quench leaves more disorder than a real glass has, and the composition may really crystallise or unmix.", "cell": "Number 6 of 6. One cell's values scatter about the glass's.", "atoms_in_the_cell": {"Bi": 8, "La": 6, "Nb": 16, "O": 65, "Zn": 4}, "structure": {"method": "A learned potential's quench, last relaxed in r²SCAN+rVV10 by our DFT code.", "cubic_cell_side_angstrom": 11.329, "positions_angstrom": {"Bi": [[2.94, 11.24, 2.87], [9.3, 4.46, 8.57], [5.91, 4.61, 7.51], [2.62, 6.64, 9.71], [0.91, 10.41, 11.25], [6.71, 5.92, 2.52], [0.69, 8.26, 4.74], [2.42, 5.29, 2.42]], "La": [[6.01, 9.16, 4.64], [5.2, 2.6, 1.77], [10.5, 4.36, 4.04], [9.48, 0.46, 3.14], [4.06, 1.09, 7.76], [9.22, 10.36, 6.82]], "Nb": [[3.8, 8.22, 1.92], [6.45, 10.64, 1.31], [2.8, 2.42, 10.58], [7.42, 2.14, 5.37], [0.77, 0.3, 6.56], [8.31, 10.35, 10.09], [5.71, 4.91, 10.54], [8.72, 6.82, 5.69], [5.44, 8.71, 8.03], [10.46, 5.48, 0.73], [0.69, 2.15, 1.69], [9.44, 8.31, 1.74], [1.04, 3.62, 7.49], [4.43, 3.26, 4.78], [8.5, 2.87, 0.63], [10.62, 7.7, 9.88]], "O": [[10.11, 1.97, 1.18], [8.01, 0.11, 8.52], [10.99, 8.82, 0.38], [6.8, 0.0, 10.86], [3.44, 7.16, 0.45], [5.2, 7.33, 3.1], [8.23, 6.05, 7.23], [2.65, 2.92, 8.8], [1.07, 8.32, 9.35], [9.56, 4.41, 10.79], [10.58, 6.73, 5.38], [0.35, 4.16, 1.63], [0.31, 2.21, 3.45], [1.73, 5.32, 7.71], [6.27, 3.06, 3.99], [3.99, 9.61, 3.63], [8.96, 4.36, 1.84], [10.06, 9.46, 3.0], [8.91, 2.53, 4.32], [9.96, 11.18, 10.54], [9.51, 9.02, 9.06], [1.51, 5.05, 4.28], [7.25, 10.48, 2.98], [2.2, 7.68, 6.04], [9.35, 7.02, 11.3], [7.17, 4.92, 9.32], [0.21, 9.49, 6.5], [8.24, 8.63, 5.56], [4.84, 0.35, 1.87], [8.26, 9.6, 0.64], [6.69, 3.61, 0.32], [8.08, 5.61, 4.47], [7.88, 7.66, 2.57], [2.4, 10.78, 7.18], [0.97, 1.83, 10.86], [3.68, 8.33, 8.71], [6.85, 9.01, 9.2], [3.72, 0.92, 10.24], [10.79, 0.21, 5.21], [10.96, 3.94, 6.34], [3.49, 1.91, 4.08], [11.0, 0.53, 7.98], [4.07, 3.87, 11.17], [5.41, 2.14, 6.09], [6.03, 6.24, 0.38], [7.84, 2.87, 7.03], [11.28, 3.25, 8.93], [5.58, 2.83, 8.76], [10.42, 6.32, 8.73], [7.71, 0.32, 5.37], [5.31, 10.28, 7.05], [10.44, 6.66, 2.31], [7.54, 1.54, 1.65], [4.68, 5.64, 9.03], [3.79, 4.41, 6.12], [5.43, 9.16, 1.12], [0.55, 0.16, 1.74], [2.64, 9.73, 1.3], [1.75, 1.97, 6.55], [8.66, 2.26, 10.11], [2.62, 2.34, 1.41], [2.44, 7.36, 2.99], [5.83, 7.61, 6.61], [0.52, 6.2, 11.04], [4.32, 4.44, 3.19]], "Zn": [[10.56, 1.56, 9.75], [1.95, 8.88, 7.6], [7.25, 1.88, 8.83], [2.41, 5.8, 5.89]]}}, "density": {"method": "The volume that VASP's r²SCAN+rVV10 gave after the learned potential's quench.", "known_error": "It was 4% from the measured density (root mean square) in 45 oxide glasses and dense films.", "g_per_cm3": 6.04}, "thermal_conductivity": {"method": "Calculated by the harmonic theory of Allen and Feldman, in r²SCAN+rVV10 without spin, by our plane-wave PAW DFT code. That relaxed the cell's atoms again at its volume, to 0.003 eV/Å, and found its force constants by perturbation theory, at 500 eV and Γ. They were interpolated to 4×4×4 wavevectors, with the long-ranged forces of the Born charges. A mode's diffusivity sums its couplings to the others by the heat flux, and we gave that sum's delta function a Gaussian's standard deviation of 0.94 meV, which is four spacings of the lower half of the modes. The modes have Bose–Einstein statistics, and the structure is frozen at every temperature. Anharmonicity, the long free paths of sound waves, any electrons' heat and a film's interfaces are left out.", "known_error": "It usually reads low, and it failed its check on films. For about 55 bulk oxide glasses at room temperature, it gave a median 0.8 of the measured value, and 0.65 to 1.1 for eight in ten. About a quarter of those were measured as diffusivities, which we multiplied by our own heat capacities. For 19 oxide and nitride films the median was 0.8 too, but that range was 0.5 to 1.6, and it predicted the changes between one laboratory's films no better than assuming none. In–Zn and In–Ga–Zn oxides read 0.45 to 0.75, and no oxide of Hf or Zr could be checked. Other temperatures are nearly unchecked, and the cold values can be much lower still, as Si₃N₄'s was at 100 K.", "at_300_k_w_per_m_k": 0.651, "along_x_y_and_z_at_300_k_w_per_m_k": [0.696, 0.641, 0.615], "by_temperature_w_per_m_k": {"100 K": 0.358, "150 K": 0.472, "200 K": 0.552, "250 K": 0.61, "300 K": 0.651, "400 K": 0.702, "500 K": 0.732, "600 K": 0.749}}, "dielectric_response": {"method": "Perturbation theory in r²SCAN+rVV10 by our DFT code, on a shifted 2×2×2 mesh, with the ions' part from the harmonic modes at Γ. One soft mode can dominate that part in a cell.", "known_error": "These weren't themselves checked against measurements. In 356 oxide cells both constants were a median 2% above those of a method in VASP, whose static constant erred by about 25% against measured oxides. That one was 1.6 to 1.8 times too high for five of nine films with much La or Zr, and only 0.4 to 0.6 of the four highest measured constants, those of Nb₂O₅, SrTa₂O₆, LaLuO₃ and a bismuth borate.", "electronic_dielectric_constant": 4.66, "static_dielectric_constant": 29.8, "mean_born_charges_e": {"Bi": 4.4, "La": 4.48, "Nb": 5.63, "O": -2.49, "Zn": 2.36}}, "run_times": ["r²SCAN+rVV10 relaxation, perturbation theory with a field and Allen–Feldman sums in our DFT code (99 atoms): 700 s on 16 vCPUs (AMD EPYC)."]}